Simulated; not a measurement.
{"formula": "VMoPt4", "space_group": "Pmmm", "property": "magnetic ground state among collinear orders", "method": {"name": "r²SCAN", "program": "dft", "known_error": "On metals of V to Ni other than oxides and halides in our tests, it told rightly whether a magnet has a net moment or is an antiferromagnet in 82 of 96, made strong magnets' net moments 14% too large on average, and gave moments to 13 of 22 that have no magnetic order. Its competing phases and elements may have used any of our builds. Put on one zero, their energies agreed within 0.13 meV per atom in nine of ten, but about one magnetic run in fifty ended in another state."}, "notes": ["The moments are spins alone, and a site's is that within a sphere whose radius is about 0.4 of its atom's shortest bond.", "A label such as Pt1 counts that element's sites, in the structure's order.", "The values with spin–orbit coupling rest on a further run, with no atom moved and the spins started along c. All the others leave it out.", "Plain r²SCAN's moments in the antiferromagnetic metals that we tested were about right where the measured ones are large, but 1 to 2 μB too high where those are about 2 μB or less. Plain r²SCAN also gives moments, small or large, to many metals that have no magnetic order."], "caution": "Some of these results are doubtful; see the notes after them.", "values": {"magnetic_order": "antiferromagnetic", "kind_of_order_is_decided_in_this_method": true, "net_moment_μB_per_formula_unit": 0.0, "site_moments_μB": {"V": [1.16, -1.16], "Pt1": [0.03, -0.03]}, "with_spin_orbit": {"sizes_of_spin_moments_μB": {"V": 1.12}}, "without_it_on_the_same_k_points": {"sizes_of_spin_moments_μB": {"V": 1.13}}, "list_of_orders": [{"order": "the ground state's order (spins opposed in all of the V–V pairs at 2.74 Å, all at 3.90 Å and all at 8.31 Å)", "energy_meV_per_magnetic_atom": -63}, {"order": "spins opposed in all of the V–V pairs at 2.74 Å, all at 3.90 Å and half at 8.31 Å", "energy_meV_per_magnetic_atom": -63}, {"order": "spins opposed in all of the V–V pairs at 2.74 Å, all at 3.90 Å and none at 8.31 Å", "energy_meV_per_magnetic_atom": -61}, {"order": "spins opposed in all of the V–V pairs at 2.74 Å, none at 3.90 Å and all at 8.31 Å", "energy_meV_per_magnetic_atom": -50}, {"order": "no moments", "energy_meV_per_magnetic_atom": 0}]}, "structure": {"cell": {"a": 2.747, "b": 3.898, "c": 8.318}, "sites": [["V", "1a", 0, 0, 0], ["Mo", "1h", 0.5, 0.5, 0.5], ["Pt", "2q", 0, 0, 0.3355], ["Pt", "2t", 0.5, 0.5, 0.1613]], "relaxed_in": "r²SCAN", "starting_structure": "a calculated one from the Open Quantum Materials Database"}, "ground_state": {"method": "r²SCAN", "program": "dft", "energy_above_hull_meV_per_atom": 0}, "notes_on_the_results": {"notes": ["By their coarse meshes of k-points, the list's energies can be several meV off.", "Spins are opposed in all of the V–V pairs at 2.75 Å and in all at 3.90 Å. The spins form alternating (111) layers, 2.2 Å apart. Only some starts reach its moments, and DFT often gives such a metal moments that the real one lacks, so this one's may not be real.", "This is the lowest state found from 13 collinear starts. The list's distances and energies, per V, are from rougher runs with fewer k-points, on the structure relaxed from parallel spins. With the two compared states relaxed and with the full k-points, this state lies 70 meV per V below the state without moments. The list leaves out further states, from −49 up."]}}